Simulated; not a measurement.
{"formula": "Tc", "space_group": "P6_3/mmc", "property": "relaxed structure and ground state", "method": {"name": "r²SCAN+rVV10", "program": "dft", "in_general": "The crystal is relaxed with density functional theory in a plane-wave PAW code, using r²SCAN+rVV10, with spin. That is r²SCAN, a meta-GGA functional, with the nonlocal rVV10 term for dispersion forces. DFT starts from a learned potential's guess (PET-MAD or PET-OMat) where that lies near the starting structure, and from the starting structure too where the guess goes far. A few collinear magnetic orders are tried wherever a moment survives, and the relaxation keeps the starting symmetry unless such an order lowers it. All this is at 0 K, for perfectly ordered crystals, without zero-point energy, spin–orbit coupling or a Hubbard U."}, "notes": ["Technetium has no stable isotope, so this crystal is radioactive."], "structure": {"cell": {"a": 2.73, "c": 4.371}, "sites": [["Tc", "2c", "1/3", "2/3", 0.25]], "relaxed_in": "r²SCAN+rVV10", "starting_structure": "a measured one from the Crystallography Open Database", "before_relaxation": {"space_group": "P6_3/mmc", "cell": {"a": 2.74, "c": 4.398}, "sites": [["Tc", "2c", "1/3", "2/3", 0.25]]}}, "values": {"volume_Å3_per_atom": 14.1, "density_g_per_cm3": 11.53, "formation_energy_eV_per_atom": 0.0, "cohesive_energy_eV_per_atom": 6.65, "band_gap_eV": 0.0, "magnetic_order": "none"}, "measured": ["Measured at an unlisted temperature: a = 2.740 Å and c = 4.398 Å (Trzebiatowski and Rudzinski, Journal of the Less-Common Metals 6, 244, 1964; COD 1541062). The relaxed volume is 1.3% smaller."], "notes_on_the_results": {"notes": ["Relaxed Tc: space group P6_3/mmc, 2 atoms in the primitive cell, 14.10 Å³ per atom, 11.53 g/cm³", "Neighbours: Tc has 12 Tc (6 at 2.69 and 6 at 2.73 Å) [anticuboctahedron].", "Formation energy: 0.000 eV per atom, from hcp Tc (space group P6_3/mmc).", "Magnetism: no moments. No lower state came from starting with parallel spins.", "Band gap (r²SCAN+rVV10): none, so it is a metal. The density of states at the Fermi level, averaged over about 0.1 eV, is 0.89 per eV per atom."]}, "run_times": {"this_calculation": ["r²SCAN+rVV10 single point, 3 runs (2 atoms): from 2 s (2,250 k-points, light settings) to 7 s (2,250 k-points, spin-polarised, light settings) on 4 vCPUs (AMD EPYC), summing to 13 s.", "r²SCAN+rVV10 relaxation, 2 runs (2 atoms): 16 s (8,640 k-points, 5 steps) and 38 s (3,888 k-points, 6 steps) on 4 vCPUs.", "r²SCAN+rVV10 single point with band energies (2 atoms, 1,764 k-points, bands at 502 k-points): 8 s on 4 vCPUs (Intel Xeon).", "Together these used 5.0 vCPU-minutes."]}}